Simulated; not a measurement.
{"formula": "KGdCdTe3", "space_group": "Cmcm", "property": "Bader charges", "method": {"name": "r²SCAN+rVV10, with Bader's analysis of the density", "program": "our DFT code", "known_error": "In our tests on over 100 crystals, our DFT code's and VASP's mean charges of an element differed by 0.01 e in the median, and by about 0.3 e at most, in perchlorates, where our DFT code's match a calculation with all the electrons."}, "notes": ["Sites are numbered by element in the order of the structure's list, and are given only where an element's atoms differ by 0.05 e or more.", "A Bader charge is not an oxidation state: in a salt it's usually smaller, and in an alloy it also counts how the atoms share the space.", "Our own script averages the atoms' charges, and gives any maximum of the density on a bond between two like atoms of a non-metal or metalloid to those atoms.", "The values leave out spin–orbit coupling.", "The remaining notes are on the crystal's structure and ground state.", "The gap in r²SCAN+rVV10 is typically 20 to 30% too narrow, by our tests.", "With spin–orbit coupling a gap in r²SCAN+rVV10 is usually too narrow, so it needn't be nearer the real one than the gap without.", "r²SCAN+rVV10 can choose the wrong magnetic order, or give one to a crystal that really has none."], "caution": "The crystal's structure or ground state is in some doubt; see the notes after the results.", "values": {"mean_charges_e": {"K": 0.82, "Gd": 1.76, "Cd": 0.45, "Te": -1.01}, "charges_of_unlike_sites_e": {"Te1": -0.97, "Te2": -1.03}, "mean_basin_volumes_Å3": {"K": 22.8, "Gd": 18.9, "Cd": 22.1, "Te": 47.0}}, "structure": {"cell": {"a": 4.486, "b": 15.489, "c": 11.783}, "sites": [["K", "4c", 0, 0.2451, 0.25], ["Gd", "4a", 0, 0, 0], ["Cd", "4c", 0, 0.5357, 0.25], ["Te", "4c", 0, 0.9221, 0.25], ["Te", "8f", 0, 0.365, 0.5527]], "relaxed_in": "r²SCAN+rVV10", "starting_structure": "a calculated one from the Alexandria database"}, "ground_state": {"method": "r²SCAN+rVV10", "program": "our DFT code", "energy_above_hull_meV_per_atom": 18, "magnetic_order": "antiferromagnetic"}, "notes_on_the_results": {"notes": ["The remaining notes are on the crystal's structure and ground state.", "The ground state's band edges weren't searched for again with spin–orbit coupling, so its gap with that may be too wide."]}, "run_times": {"this_property": ["Our DFT code, r²SCAN+rVV10 single point with Bader charges (24 atoms, 72 k-points, spin-polarised): 4.0 min on 16 vCPUs (Intel Xeon)."]}}